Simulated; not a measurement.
{"formula": "LuNbO4", "space_group": "C2/c", "property": "barrier to an ion's migration", "of": {"ion": "Lu", "charge": 3, "mechanism": "vacancy", "path": "the easiest"}, "method": {"name": "HSE06 in a supercell, on paths from nudged elastic bands in the learned potential PET-MAD", "program": "The DFT code, with UPET 0.3.1 and ASE 3.30 for the paths", "known_error": "In our tests on 21 barriers of charged defects in insulators, nearly all of them vacancies, HSE06 missed the measured one by 0.16 eV on average and was too low in 17, where r²SCAN missed by 0.13 eV; none of those had a charge of over 2, for which supercells err more; the highest of those barriers is about 2.7 eV."}, "notes": ["The barrier is the least energy, above the lowest form of one isolated vacancy, at which the hops that were found join into an endless path. The energy to make the vacancy, its binding to other defects, and zero-point motion are left out.", "The potential's own values and the size corrections come from structures that the learned potential PET-MAD relaxed and DFT didn't. The potential was trained on r²SCAN, and has no notion of charge.", "Each energy has its own size correction, for the strain between the defect and its periodic copies, which the potential finds in a cell of 288 atoms. By a sum over point charges, the charge's interaction with its copies makes the barrier too high by about 2.2 eV divided by the static permittivity, which wasn't calculated.", "HSE06 samples the supercell's whole zone with one special k-point.", "Fixed settings of the search for hops, unless a run says otherwise: BFGS relaxes the defect's forms to 0.015 eV/Å or for 150 steps, whichever comes first. A band starts with 5 to 9 images between its ends, and has springs of 1 eV/Å² and the improved tangent. FIRE moves it to 0.3 eV/Å or for 25 steps, and then, with its top image climbing and looser limits for the others, to 0.04 eV/Å or for 80 steps. A band that passes a resting place is split there. A top image that hasn't settled is then moved on its own, by BFGS. A hop is given up if its ends relax to other places, if over 0.12 eV/Å is left on its top image, or if an atom jumps over 2.2 Å between images. In a larger cell BFGS relaxes each form and saddle to 0.01 eV/Å or for 110 steps, with a saddle kept from moving along its band. Any band still running 120 minutes into the search is stopped, and so is any relaxation at 180 minutes.", "Fixed settings of DFT's correction of a hop: it takes up to 10 quasi-Newton steps, which start from the potential's force constants and move no atom over 0.2 Å. They end once the next is predicted to change the energy by under 0.02 eV, or 0.06 after the last that is allowed, and that change is added. A saddle whose first forces reach 0.15 eV/Å (rms) is also tested by a step off it, if any step is left. HSE06 takes its own such steps after the semilocal functional's, from that one's geometry and force constants wherever it has settled the cell.", "The remaining notes are on the crystal's structure and ground state.", "In a wide-gap oxide of Ti, V, Nb, Ta, Mo or W, the gap in r²SCAN is typically 0 to 15% below the measured edge of absorption, by our tests."], "caution": "Some of these results are doubtful; see the notes after them.", "structure": {"cell": {"a": 7.014, "b": 10.833, "c": 5.054, "beta": 132.17}, "sites": [["Lu", "4e", 0, 0.1282, 0.25], ["Nb", "4e", 0, 0.6097, 0.25], ["O", "8f", 0.1651, 0.2881, 0.6631], ["O", "8f", 0.2499, 0.0324, 0.793]], "relaxed_in": "r²SCAN", "starting_structure": "a calculated one from the Materials Project"}, "values": {"barrier_eV": 3.18, "path_crosses_the_crystal": "along [101]", "hops_calculated_in_DFT": [{"between": "two Lu sites", "length_Å": 3.71, "direction": "along ⟨212⟩", "saddle_above_the_lowest_form_eV": 3.18}, {"between": "two Lu sites", "length_Å": 5.05, "direction": "along c", "saddle_above_the_lowest_form_eV": 3.81}], "neighbours_of_the_moving_ion": {"at_the_limiting_saddle": "4 O at 1.99 to 2.20 Å", "nearest_other_atom_there": "O at 2.78 Å", "nearest_O_there_had_they_not_moved": "1.34 to 2.40 Å", "nearest_O_when_it_is_on_its_lattice_site": "8 at 2.27 to 2.37 Å"}, "size_correction_in_the_barrier_eV": -0.2, "by_the_learned_potential_alone": {"barrier_eV": 3.11, "energies_along_the_limiting_hop_without_size_correction_eV": [0.0, 0.34, 1.62, 2.94, 3.31, 2.98, 1.72, 0.47, 0.0], "limiting_hop_bows_by_Å": 0.8}}, "ground_state": {"method": "r²SCAN", "program": "dft", "energy_above_hull_meV_per_atom": 0, "magnetic_order": "none"}, "notes_on_the_results": {"notes": ["The supercell has 72 atoms and repeats every 10.0 Å, with the crystal's lattice held. The vacancy is made by removing Lu³⁺, against a uniform background charge, so no polaron goes with it. A real vacancy may take a lower charge than that. The lattice is r²SCAN's, and HSE06's own could give another barrier. The potential has no notion of charge, so its own energies may be those of another charge.", "For comparison, r²SCAN by the DFT code puts the limiting saddle 3.31 eV above the same form of the vacancy, with the same correction for the cell's size, where HSE06 has 3.18.", "On the vacancy as r²SCAN had relaxed it, HSE06 found forces of 0.39 eV/Å (rms), and took 1 step, which moved atoms by up to 0.04 Å. On the saddle as r²SCAN had relaxed it, HSE06 found forces of 0.40 eV/Å (rms), and took 1 step, which moved atoms by up to 0.07 Å.", "HSE06's barrier was sought only for the easiest path. In the semilocal functional, the easiest path takes 3.31 eV, and joining hops into one network in all three directions takes 4.01 eV, by a calculation that rests partly on structures which only the potential relaxed.", "The potential's own barrier is rough, as any over 3 eV is, since a potential learns few cells that are so squeezed.", "In the supercell the potential has 3.31 eV for the saddle that limits its own easiest path, and on the same structures, with no atom moved, a second potential, PET-OMat, has 3.07 eV.", "The search follows a limited number of forms and hops, and can miss a lower path. Of 4 candidate hops, 3 were followed to a saddle."]}, "run_times": {"this_property": ["HSE06 single point, 9 runs: from 9 s (12 atoms, 3×3×3 k-mesh) to 53 s (71 atoms, 1 k-point, charged cell) on 16 vCPUs, summing to 6.2 min.", "r²SCAN single point, 10 runs: from 7 s (12 atoms, 3×3×3 k-mesh) to 24 s (71 atoms, 1 k-point, charged cell) on 4 vCPUs (AMD EPYC), summing to 3.0 min.", "The learned potential PET-MAD, relaxations and nudged elastic bands for a vacancy's hops (71 atoms, at least 3 paths, minima and saddles relaxed again with 287 atoms): 4.0 min on 16 vCPUs (AMD EPYC).", "The learned potential PET-MAD, finite-difference Hessian to precondition DFT's steps, 3 runs (71 atoms): 61 to 64 s each on 4 vCPUs (AMD EPYC), summing to 3.1 min.", "Together these used 3.1 vCPU-hours."]}}